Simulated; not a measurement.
{"formula": "YHg2", "space_group": "P6/mmm", "property": "magnetic ordering temperature, exchange couplings and magnons", "method": {"name": "r²SCAN linear response, with a classical Monte Carlo", "program": "The DFT code and UppASD 6.0.2"}, "notes": ["The spins are turned slightly, with all the electrons free to relax, and the energy is mapped on E = −Σ J e·e over pairs of unit vectors, so a positive J favours parallel spins.", "The Curie–Weiss temperature is much rougher than an ordering temperature, and can have the wrong sign where couplings compete.", "A coupling's neighbours are the number of such pairs that an atom of its first site has, on average.", "The values leave out spin–orbit coupling."], "caution": "Some of these results are doubtful; see the notes after them.", "structure": {"cell": {"a": 4.867, "c": 3.487}, "sites": [["Y", "1a", 0, 0, 0], ["Hg", "2d", "1/3", "2/3", 0.5]], "relaxed_in": "r²SCAN", "starting_structure": "a measured one from the Crystallography Open Database"}, "values": {"curie_temperature_K": 73, "mean_field_temperature_K": 102, "curie_weiss_temperature_K": 102, "model_keeps_the_order": true, "magnon_bandwidth_meV": 374, "mean_spins_with_what_they_induce_μB": {"Y": 0.22}, "chief_couplings": [{"pair": "Y–Y", "distance_Å": 3.49, "neighbours": 2, "J_meV": 7.7}, {"pair": "Y–Y", "distance_Å": 4.87, "neighbours": 6, "J_meV": 0.52}, {"pair": "Y–Y", "distance_Å": 5.99, "neighbours": 12, "J_meV": 0.41}, {"pair": "Y–Y", "distance_Å": 6.97, "neighbours": 2, "J_meV": 0.4}, {"pair": "Y–Y", "distance_Å": 8.5, "neighbours": 12, "J_meV": 0.1}, {"pair": "Y–Y", "distance_Å": 9.12, "neighbours": 12, "J_meV": 0.13}, {"pair": "Y–Y", "distance_Å": 10.46, "neighbours": 2, "J_meV": -0.51}]}, "ground_state": {"method": "r²SCAN", "program": "dft", "energy_above_hull_meV_per_atom": 8, "magnetic_order": "ferromagnetic"}, "notes_on_the_results": {"notes": ["No d or f shell in it has a moment of over 0.25 μB, so the model takes the atoms with the largest moments for its spins. Such moments needn't act as rigid spins, so its temperatures may be far off.", "In this calculation it is a metal.", "All of one atom's couplings add up to: Y +26.3 meV. The model fades them out between 12 and 24 Å, and each sum is of the faded ones, though the chief couplings are given whole.", "In the model this order is stable against every small turn, so no spiral, canting or other order lies lower. But the DFT code, with all the couplings that its k-mesh gives and none faded out, warned that the order is unstable. So it is doubtful that the order holds, though the model keeps it.", "Moments this small change their size as they turn, which the model leaves out, so the temperatures may be wrong by a factor of two or more.", "The magnons are from linear spin-wave theory without anisotropy, and the stiffness D of ħω = Dq² is 605 meV Å², the geometric mean of three principal values that run from 470 to 690. That is an exchange stiffness A of 0.75 pJ/m. But the long waves depend too much on distant couplings for that to be given as a value. The higher magnons would be broadened by the electrons' spin flips. The model holds these small moments at a fixed size, so its magnons may be far off.", "The response is on a k-mesh of 1,400 points, with a smearing of 0.1 eV.", "A metal's distant couplings converge slowly. In our test on 142 metals of up to 16 atoms, by the force theorem, a k-mesh 1.5 times as fine, with the couplings faded out by 36 Å, changed the mean-field temperature by a median 1%. It changed those stiffnesses and magnon speeds that we would give as values by a median 3%, and one in ten by over 14%, and it reversed the order's stability against small turns in 9 of the metals.", "The remaining notes are on the crystal's structure and ground state.", "Learned potentials relaxed some other structures of this formula and put them higher, and DFT didn't calculate them, so one may still be lower.", "DFT often gives a metal weak moments that the real one lacks, so this one's may not be real."]}, "run_times": {"this_property": ["r²SCAN single point (3 atoms, 288 k-points, spin-polarised, light settings): 7 s on 4 vCPUs (AMD EPYC).", "r²SCAN single point with exchange couplings (3 atoms, 1,400 k-points, spin-polarised): 2.6 min on 4 vCPUs (Intel Xeon).", "UppASD, classical Heisenberg Monte Carlo temperature scan with the model's ground state and spin waves (1 spin and 402 couplings per cell, supercells of some thousands of spins): 7.0 min on 2 vCPUs (AMD EPYC).", "Together these used 25 vCPU-minutes."]}}